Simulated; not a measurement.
{"formula": "Au3In2", "space_group": "P-3m1", "property": "shifts of the vibrations at Γ with pressure", "method": {"name": "harmonic modes at Γ, from force constants by perturbation theory in r²SCAN, in cells with 2% less and more volume, with the shape and atoms relaxed", "program": "The DFT code, with our own scripts for the modes and their slopes", "known_error": "In our only test on a metal, Sb, the slope was nearly twice the measured one, while in 14 insulators without moments, half of 62 measured slopes, all under 10 cm⁻¹ per GPa, were met within 0.4."}, "notes": ["A Grüneisen parameter is −d ln ν/d ln V, and a slope is that times the frequency over the bulk modulus, both at zero pressure and 0 K.", "Under 50 cm⁻¹ neither a Grüneisen parameter nor a slope counts as a value, since a small error in the forces can change them much.", "In our tests, two codes' Grüneisen parameters differed by up to 0.15 for lines above 170 cm⁻¹, and mostly by up to 0.4 for those from 90 to 150, and none under 90 was compared. For a line near 90 cm⁻¹ that pressure softens fast, they were −5.9 and −4.4.", "The k-points can move a metal's low modes far: in our tests a denser mesh raised one by half in one metal, and made a large imaginary one real in another.", "The values leave out spin–orbit coupling."], "caution": "Some of these results are doubtful; see the notes after them.", "structure": {"cell": {"a": 4.62, "c": 5.736}, "sites": [["Au", "1a", 0, 0, 0], ["Au", "2d", "1/3", "2/3", 0.1939], ["In", "2d", "1/3", "2/3", 0.6787]], "relaxed_in": "r²SCAN", "starting_structure": "a calculated one from the Materials Project"}, "values": {"highest_mode_slope_cm-1_per_GPa": 5.3, "highest_mode_gruneisen_parameter": 3.2, "least_gruneisen_parameter_of_modes_from_50_cm-1": 1.6, "modes": [{"frequency_cm-1": 38, "symmetry": "Eg", "allowed_in": "Raman", "gruneisen_parameter": null, "slope_cm-1_per_GPa": null, "kinetic_energy_and_motion": "Au 63%, In 37%"}, {"frequency_cm-1": 57, "symmetry": "A2u", "allowed_in": "infrared", "gruneisen_parameter": 2.9, "slope_cm-1_per_GPa": 1.8, "kinetic_energy_and_motion": "Au 92%"}, {"frequency_cm-1": 62, "symmetry": "A1g", "allowed_in": "Raman", "gruneisen_parameter": 2.2, "slope_cm-1_per_GPa": 1.5, "kinetic_energy_and_motion": "Au 72%, In 28%"}, {"frequency_cm-1": 89, "symmetry": "Eu", "allowed_in": "infrared", "gruneisen_parameter": 3.7, "slope_cm-1_per_GPa": 3.6, "kinetic_energy_and_motion": "Au 72%, In 28%"}, {"frequency_cm-1": 131, "symmetry": "Eu", "allowed_in": "infrared", "gruneisen_parameter": 1.6, "slope_cm-1_per_GPa": 2.2, "kinetic_energy_and_motion": "Au 56%, In 44%"}, {"frequency_cm-1": 133, "symmetry": "A2u", "allowed_in": "infrared", "gruneisen_parameter": 3.6, "slope_cm-1_per_GPa": 5.3, "kinetic_energy_and_motion": "In 64%, Au 36%"}, {"frequency_cm-1": 142, "symmetry": "Eg", "allowed_in": "Raman", "gruneisen_parameter": 1.6, "slope_cm-1_per_GPa": 2.4, "kinetic_energy_and_motion": "In 63%, Au 37%"}, {"frequency_cm-1": 148, "symmetry": "A1g", "allowed_in": "Raman", "gruneisen_parameter": 3.2, "slope_cm-1_per_GPa": 5.3, "kinetic_energy_and_motion": "In 72%, Au 28%"}], "bulk_modulus_GPa": 91, "percent_change_of_axes_for_1_percent_of_volume": {"a": 0.29, "c": 0.41}}, "ground_state": {"method": "r²SCAN", "program": "dft", "energy_above_hull_meV_per_atom": 7, "magnetic_order": "none"}, "notes_on_the_results": {"notes": ["If it's really a metal, free electrons largely hide the infrared lines.", "Its harmonic spectrum, by frozen waves, has a mode of 24i cm⁻¹ at L, so the crystal may distort at 0 K, and all of this is for the undistorted structure."]}, "run_times": {"this_property": ["r²SCAN relaxation in a fixed cell, 5 runs (5 atoms, 972 k-points): from 8 s to 11 s (both of those: 2 steps) on 16 vCPUs (AMD EPYC), summing to 46 s.", "r²SCAN DFPT Γ-point phonons with their ground state, 3 runs (5 atoms, 972 k-points): 2.5 to 2.7 min each on 16 vCPUs (AMD EPYC), summing to 7.8 min.", "Together these used 2.3 vCPU-hours."]}}